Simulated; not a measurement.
{"material": "amorphous Si₈₄Ca₁₆ oxynitride with 67% N", "family": "silicate glasses and oxynitrides", "design": {"base": "Si", "second": "Ca", "second_percent": 16, "third": null, "third_percent": 0, "fourth": null, "fourth_percent": 0, "nitrogen": 67}, "nominal_atomic_percent": {"Ca": 6.73, "N": 38.83, "O": 19.12, "Si": 35.32}, "method": "One cell of this glass, which learned potentials quenched from the melt and DFT then relaxed. One cell's values scatter about the glass's. Springs kept the hot anions from pairing. So fast a quench leaves more disorder than a real glass has, and the composition may really crystallise or unmix. VASP then calculated the cells in r²SCAN+rVV10 at one k-point, without spin. A cell counts as relaxed if no force is over 0.15 eV/Å. A learned potential proposes how the ions follow a strain or a field, and directions in which it slides are pinned. That can leave one cell's modulus a fifth too high. The moduli are Voigt's averages, an upper bound. Neighbours are counted within 1.32 times the cation's usual distance to its three nearest anions, and their means are over the cations. The mean bond length averages each kind of bond's median. The formation energy is from the elements' crystals and molecules, whose runs had their own cutoff and k-meshes, with no correction. The electrons' responses are plain r²SCAN's. The spectrum is of independent electrons on a finer mesh, with the empty bands raised by HSE06's shift. Tauc's line is fitted where α is 30,000 to 200,000 per cm, and no gap is given where it ends well below the cells' lowest transitions. The index is at 633 nm, from ε∞ in a finite field, with that spectrum's dispersion.", "check_against_measurements": {"summary": "Against measurements on dense films and bulk glasses of oxides and oxynitrides, this method's mean error, and its root-mean-square error in a change, were: density 1% low and 5% (45 cases); Young's modulus 18% low and 21% (29 cases); index 1% high and 3% (34 cases); dielectric constant κ 3% low and 37% (76 cases); Tauc gap 13% low and 23% (31 cases, and 1 with no value). Over amorphous materials of all sorts, they were 1% high and 2% for 50 bond lengths, and 1% high and 13% for 53 coordination numbers. No formation energy or thermal conductivity was compared.", "properties": {"density": {"bar": "met", "least_change_taken_as_resolved": "12%"}, "Young's modulus": {"bar": "missed, with an error in a change of 21% (23% among films), against a bar of 11% and 64% for predicting no change", "least_change_taken_as_resolved": "26%"}, "refractive index": {"bar": "missed, with an error in a change of 4.1% among films, against a bar of 3.5% and 19% for predicting no change", "least_change_taken_as_resolved": "7%"}, "dielectric constant κ": {"bar": "missed, with an error in a change of 37% (45% among films), against a bar of 15% and 90% for predicting no change", "least_change_taken_as_resolved": "45%"}, "Tauc gap": {"bar": "missed, with an error in a change of 23%, against a bar of 9% and 39% for predicting no change", "least_change_taken_as_resolved": "26%"}, "mean bond length": {"bar": "missed, with an error in a change of 2.7% among films, against a bar of 2% and 22% for predicting no change", "least_change_taken_as_resolved": "4%"}, "mean coordination number": {"bar": "missed, with an error in a change of 13% (15% among films), against a bar of 10% and 69% for predicting no change", "least_change_taken_as_resolved": "17%"}}}, "atoms_in_the_cell": {"Ca": 6, "N": 38, "O": 19, "Si": 35}, "density_g_per_cm3": 2.873, "youngs_modulus_gpa": 149.618, "mean_coordination": 4.268, "mean_bond_length_angstrom": 1.866, "formation_energy_ev_per_atom": -1.714, "bulk_modulus_gpa": 92.481, "shear_modulus_gpa": 60.802, "failures": [], "structure_from_the_learned_potential": {"cubic_cell_side_angstrom": 10.606, "positions_angstrom": {"Ca": [[2.993, 0.253, 1.144], [6.994, 8.171, 0.881], [9.751, 5.01, 7.665], [9.341, 1.284, 6.065], [5.879, 0.778, 4.098], [8.181, 8.425, 7.452]], "N": [[7.292, 9.023, 3.165], [10.067, 9.594, 2.622], [9.944, 4.786, 1.33], [0.527, 2.303, 5.033], [1.41, 2.844, 0.277], [5.825, 9.645, 5.564], [0.375, 9.713, 5.454], [2.192, 8.929, 3.929], [4.331, 3.418, 1.319], [5.46, 5.557, 8.303], [4.669, 0.302, 7.925], [2.809, 5.198, 8.043], [4.445, 2.641, 4.132], [10.567, 7.052, 3.095], [1.627, 7.005, 5.89], [9.934, 2.44, 2.403], [6.969, 3.132, 2.632], [3.147, 8.341, 1.531], [4.369, 6.137, 5.749], [8.402, 5.427, 3.613], [0.382, 5.031, 4.297], [7.859, 0.657, 1.598], [9.77, 2.451, 10.033], [6.852, 10.1, 9.857], [0.61, 3.065, 7.754], [8.151, 2.964, 7.773], [4.163, 2.851, 9.212], [7.198, 4.938, 6.099], [1.891, 3.452, 2.712], [5.416, 8.477, 8.044], [2.509, 4.202, 5.572], [5.102, 3.681, 6.775], [6.899, 2.528, 10.302], [4.859, 7.813, 3.649], [9.257, 7.317, 0.559], [2.982, 1.997, 6.642], [5.558, 5.11, 3.278], [9.461, 6.663, 5.916]], "O": [[0.715, 8.496, 0.48], [2.041, 1.149, 9.039], [2.558, 5.166, 0.237], [2.776, 7.439, 9.517], [5.149, 7.255, 10.452], [8.501, 0.868, 3.886], [3.147, 9.162, 6.513], [1.376, 0.724, 3.035], [4.272, 10.354, 2.906], [0.52, 6.277, 9.361], [3.006, 5.757, 3.441], [7.427, 7.17, 9.157], [7.3, 5.609, 1.217], [8.55, 4.771, 9.688], [4.087, 9.606, 10.102], [7.104, 2.1, 5.539], [6.958, 7.266, 5.254], [5.189, 1.106, 0.58], [9.982, 8.575, 8.636]], "Si": [[4.717, 9.501, 6.796], [6.256, 8.51, 4.393], [5.375, 9.872, 9.109], [0.213, 6.69, 4.899], [2.608, 3.757, 1.118], [3.454, 1.456, 8.193], [3.935, 3.016, 5.639], [8.285, 1.987, 2.613], [10.003, 5.433, 2.947], [5.851, 7.081, 8.952], [7.02, 3.25, 6.595], [0.793, 9.926, 3.784], [8.463, 10.132, 2.845], [3.643, 8.867, 3.007], [4.301, 4.282, 8.298], [10.395, 3.143, 0.897], [5.643, 5.389, 6.582], [5.161, 3.455, 2.892], [5.175, 2.647, 10.604], [10.432, 7.778, 9.894], [8.757, 5.668, 0.436], [1.459, 2.804, 6.32], [1.853, 8.785, 5.606], [2.142, 5.969, 9.477], [8.266, 3.095, 9.418], [1.967, 4.611, 3.943], [0.763, 2.207, 3.383], [0.829, 2.349, 9.272], [4.477, 6.232, 3.976], [2.765, 5.809, 6.389], [8.088, 6.077, 5.164], [10.355, 8.112, 1.79], [7.126, 4.874, 2.686], [6.849, 0.826, 0.248], [3.713, 8.103, 0.065]]}}, "structure_relaxed_by_dft": {"cubic_cell_side_angstrom": 10.598, "positions_angstrom": {"Ca": [[2.982, 0.268, 1.132], [6.988, 8.158, 0.898], [9.727, 4.993, 7.64], [9.316, 1.263, 6.073], [5.873, 0.768, 4.077], [8.171, 8.424, 7.446]], "N": [[7.305, 9.007, 3.188], [10.071, 9.59, 2.622], [9.918, 4.783, 1.321], [0.514, 2.294, 5.037], [1.412, 2.836, 0.282], [5.805, 9.638, 5.555], [0.367, 9.693, 5.455], [2.217, 8.95, 3.948], [4.33, 3.428, 1.315], [5.453, 5.56, 8.296], [4.677, 0.302, 7.926], [2.803, 5.201, 8.035], [4.435, 2.629, 4.125], [10.582, 7.048, 3.079], [1.624, 7.002, 5.879], [9.926, 2.438, 2.403], [6.969, 3.133, 2.638], [3.109, 8.322, 1.536], [4.366, 6.119, 5.731], [8.389, 5.446, 3.6], [0.372, 5.021, 4.289], [7.838, 0.654, 1.623], [9.769, 2.447, 10.025], [6.853, 10.075, 9.879], [0.623, 3.08, 7.755], [8.153, 2.942, 7.756], [4.16, 2.848, 9.205], [7.2, 4.918, 6.088], [1.888, 3.45, 2.711], [5.432, 8.472, 8.046], [2.502, 4.195, 5.568], [5.101, 3.677, 6.77], [6.905, 2.525, 10.297], [4.869, 7.805, 3.621], [9.263, 7.318, 0.555], [2.982, 1.989, 6.634], [5.553, 5.105, 3.274], [9.448, 6.668, 5.914]], "O": [[0.71, 8.53, 0.462], [2.038, 1.144, 9.029], [2.554, 5.163, 0.226], [2.772, 7.439, 9.507], [5.146, 7.252, 10.458], [8.51, 0.862, 3.9], [3.136, 9.145, 6.544], [1.38, 0.727, 3.033], [4.294, 10.341, 2.863], [0.51, 6.284, 9.348], [2.998, 5.758, 3.435], [7.436, 7.155, 9.175], [7.287, 5.606, 1.199], [8.544, 4.765, 9.66], [4.083, 9.598, 10.103], [7.081, 2.077, 5.536], [6.932, 7.252, 5.274], [5.181, 1.109, 0.571], [9.97, 8.594, 8.62]], "Si": [[4.712, 9.491, 6.803], [6.248, 8.497, 4.396], [5.378, 9.868, 9.116], [0.209, 6.684, 4.895], [2.606, 3.757, 1.121], [3.454, 1.455, 8.186], [3.933, 3.009, 5.633], [8.283, 1.986, 2.624], [9.994, 5.435, 2.935], [5.855, 7.072, 8.956], [7.005, 3.236, 6.589], [0.799, 9.924, 3.79], [8.468, 10.12, 2.855], [3.645, 8.858, 2.994], [4.296, 4.281, 8.29], [10.388, 3.143, 0.9], [5.646, 5.388, 6.57], [5.156, 3.453, 2.892], [5.176, 2.657, 10.596], [10.422, 7.79, 9.877], [8.743, 5.671, 0.411], [1.457, 2.793, 6.318], [1.849, 8.78, 5.619], [2.135, 5.967, 9.457], [8.266, 3.086, 9.402], [1.959, 4.612, 3.938], [0.761, 2.209, 3.385], [0.833, 2.351, 9.269], [4.474, 6.228, 3.965], [2.765, 5.805, 6.378], [8.078, 6.074, 5.165], [10.364, 8.115, 1.786], [7.12, 4.876, 2.676], [6.849, 0.824, 0.258], [3.704, 8.095, 0.073]]}}, "run_times": ["melt and quench on the learned potential PET-MAD-S 1.6 (with VASP's single points, to correct its pressure), 6 runs (98 to 102 atoms): 2,700 to 7,449 s each on 4 vCPUs (AMD EPYC, Intel Xeon).", "r²SCAN+rVV10 relaxation in VASP, 6 runs (98 to 102 atoms): 223 to 643 s each on 16 vCPUs (AMD EPYC, Intel Xeon).", "r²SCAN response to a field in VASP, 4 runs (98 to 102 atoms): 677 to 1,265 s each on 16 vCPUs (AMD EPYC, Intel Xeon).", "r²SCAN+rVV10 force constants in VASP, 4 runs (98 to 102 atoms): 488 to 592 s each on 16 vCPUs (AMD EPYC, Intel Xeon).", "r²SCAN+rVV10 elastic constants in VASP, 6 runs (98 to 102 atoms): 492 to 948 s each on 16 vCPUs (AMD EPYC, Intel Xeon).", "HSE06 levels in VASP, 4 runs (98 to 102 atoms): 103 to 168 s each on 16 vCPUs (AMD EPYC, Intel Xeon).", "r²SCAN optical spectrum in VASP, 4 runs (98 to 102 atoms): 496 to 643 s each on 16 vCPUs (AMD EPYC, Intel Xeon)."]}